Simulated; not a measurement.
{"formula": "CaAuF6", "space_group": "P-1", "property": "electric field gradients and quadrupole couplings", "method": {"name": "r²SCAN", "program": "dft", "known_error": "These runs use the DFT code's usual PAW data, as the ground state did."}, "notes": ["The gradients are for atoms at rest. Vzz is the tensor's principal value of largest size. A coupling is the size of eQVzz/h, for the isotope's tabulated quadrupole moment Q (Stone, IAEA, INDC(NDS)-0833, 2021). A site's number counts its element's sites in the structure's order.", "Spin–orbit coupling is left out, which can move the gradients at and beside Au. In our tests it moved some heavy elements' by next to nothing, and Bi's in Bi₂Se₃ by over half.", "The gradients are those of the magnetic state, whose order, uneven filling of the orbitals or slight distortion can give a site a gradient or an asymmetry that the structure's symmetry forbids. Where it makes a site's atoms differ, the largest is given. An NQR line leaves out the hyperfine field of that order, which would split it.", "The remaining notes are on the crystal's structure and ground state.", "r²SCAN can choose the wrong magnetic order, or give one to a crystal that really has none."], "caution": "The crystal's structure or ground state is in some doubt; see the notes after the results.", "values": {"sites": {"Ca": {"Vzz_1e21_V_per_m2": 0.81, "asymmetry": 0.62, "isotope": "43Ca", "quadrupole_coupling_size_MHz": 0.795, "highest_NQR_line_MHz": 0.164}, "Au": {"Vzz_1e21_V_per_m2": -17.3, "asymmetry": 0.04, "Vzz_axis": "at 89° to its shortest bond (to F)", "isotope": "197Au", "quadrupole_coupling_size_MHz": 228, "highest_NQR_line_MHz": 114}, "F1": {"Vzz_1e21_V_per_m2": 24.4, "asymmetry": 0.08}, "F2": {"Vzz_1e21_V_per_m2": 24.5, "asymmetry": 0.06}, "F3": {"Vzz_1e21_V_per_m2": 14.7, "asymmetry": 0.27}}}, "structure": {"cell": {"a": 4.227, "b": 5.304, "c": 5.658, "alpha": 74.63, "beta": 67.7, "gamma": 78.63}, "sites": [["Ca", "1a", 0, 0, 0], ["Au", "1h", 0.5, 0.5, 0.5], ["F", "2i", 0.1829, 0.2537, 0.5595], ["F", "2i", 0.1651, 0.6805, 0.7621], ["F", "2i", 0.4662, 0.7904, 0.1515]], "relaxed_in": "r²SCAN", "starting_structure": "a calculated one from the Alexandria database"}, "ground_state": {"method": "r²SCAN", "program": "dft", "energy_above_hull_meV_per_atom": 67, "magnetic_order": "antiferromagnetic"}, "notes_on_the_results": {"notes": ["By Löwdin's projections in the DFT code, Au's d orbitals hold 8.52 electrons, and dxy + dx²−y² − (dxz + dyz)/2 − dz² is −0.51, with z along the axis of Vzz. These counts move charge from anions to cations, so they compare only between sites with like neighbours, and to about 0.03 electron. A positive imbalance makes Vzz more positive, but uneven p orbitals, which aren't counted, often outweigh it.", "The gradient at Au is less sure than the known error says. Those of linear gold(I) were 11 to 38% too small, and those of square-planar gold(III) up to 1.9 mm/s off, most of all where the measured one is near zero.", "The remaining notes are on the crystal's structure and ground state.", "Without a U, the gap in r²SCAN of a compound with moments on an open d shell can be several times too narrow."]}, "run_times": {"this_property": ["r²SCAN single point with electric field gradients (16 atoms, 180 k-points, spin-polarised): 40 s on 16 vCPUs (Intel Xeon).", "r²SCAN single point (16 atoms, 180 k-points, spin-polarised): 31 s on 16 vCPUs (AMD EPYC).", "Together these used 19 vCPU-minutes."]}}